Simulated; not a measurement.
{"formula": "LiInSnF6", "space_group": "P-31c", "property": "Bader charges", "method": {"name": "r²SCAN, with Bader's analysis of the density", "program": "our DFT code", "known_error": "In our tests on over 100 crystals, our DFT code's and VASP's mean charges of an element differed by 0.01 e in the median, and by about 0.3 e at most, in perchlorates, where our DFT code's match a calculation with all the electrons."}, "notes": ["A Bader charge is not an oxidation state: in a salt it's usually smaller, and in an alloy it also counts how the atoms share the space.", "Our own script averages the atoms' charges, and gives any maximum of the density on a bond between two like atoms of a non-metal or metalloid to those atoms.", "The values leave out spin–orbit coupling.", "The remaining notes are on the crystal's structure and ground state.", "The gap of a halide in r²SCAN is typically 25 to 35% too narrow, by our tests."], "structure": {"cell": {"a": 5.368, "c": 10.318}, "sites": [["Li", "2c", "1/3", "2/3", 0.25], ["In", "2d", "2/3", "1/3", 0.25], ["Sn", "2b", 0, 0, 0], ["F", "12i", 0.0061, 0.3617, 0.1407]], "relaxed_in": "r²SCAN", "starting_structure": "a calculated one from the Alexandria database"}, "values": {"mean_charges_e": {"Li": 0.92, "In": 2.18, "Sn": 1.72, "F": -0.8}, "mean_basin_volumes_Å3": {"Li": 3.0, "In": 11.3, "Sn": 20.0, "F": 15.7}}, "ground_state": {"method": "r²SCAN", "program": "our DFT code", "energy_above_hull_meV_per_atom": 57, "magnetic_order": "none"}, "run_times": {"this_property": ["Our DFT code, r²SCAN single point with Bader charges (18 atoms, 196 k-points): 20 s on 4 vCPUs (Intel Xeon)."]}}